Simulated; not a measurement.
{"formula": "LiV(PO4)F", "space_group": "P-1", "property": "band gap and magnetic moments under pressure", "method": {"name": "r²SCAN+U (U = 1 eV on V), from cells of slightly less and more volume with the shape and atoms relaxed, at 0 K", "program": "dft", "known_error": "In our tests of r²SCAN on nine mostly stiff crystals without moments, the gap's dE/d ln V was on average 1.0 eV from the measured one and its dE/dP 7 meV per GPa, though a soft crystal's error per GPa can be many times that, and those tests say nothing of a magnet's slopes."}, "notes": ["The remaining notes are on the crystal's structure and ground state.", "In our tests on oxides, the gap in r²SCAN with a U missed measured ones by 0.5 eV on average, and was about as often too wide as too narrow.", "r²SCAN+U can choose the wrong magnetic order, or give one to a crystal that really has none."], "caution": "Some of these results are doubtful; see the notes after them.", "structure": {"cell": {"a": 5.157, "b": 5.307, "c": 7.282, "alpha": 106.8, "beta": 108.91, "gamma": 97.96}, "sites": [["Li", "2i", 0.268, 0.6173, 0.1886], ["V", "1a", 0, 0, 0], ["V", "1b", 0, 0, 0.5], ["P", "2i", 0.3217, 0.6403, 0.7648], ["O", "2i", 0.1236, 0.6623, 0.8878], ["O", "2i", 0.2487, 0.7847, 0.6096], ["O", "2i", 0.3101, 0.3405, 0.6581], ["O", "2i", 0.3685, 0.2424, 0.0782], ["F", "2i", 0.1357, 0.9297, 0.2649]], "relaxed_in": "r²SCAN+U (U = 1 eV on V)", "starting_structure": "a calculated one from the Materials Project"}, "values": {"gap_slope_with_pressure_meV_per_GPa": -7.1, "gap_slope_with_log_volume_eV": 0.61, "least_direct_gap_slope_with_log_volume_eV": null, "log_moment_slope_with_log_volume": 0.07, "hydrostatic_bulk_modulus_GPa": 85.6}, "ground_state": {"method": "r²SCAN+U", "program": "dft", "energy_above_hull_meV_per_atom": 0, "band_gap_eV": 1.37, "magnetic_order": "ferromagnetic", "kind_of_order_is_decided_in_this_method": false}, "notes_on_the_results": {"notes": ["With 2% less and more volume (steps of 0.02 in ln V), and the shape and atoms relaxed, in the same magnetic order, the pressure changes by +1.79 and −1.63 GPa, which is a bulk modulus of 85.6 GPa. Each 1% of volume changes a by 0.35%, b by 0.20% and c by 0.45%, and the angles too.", "The r²SCAN+U gap changes by −10 meV when squeezed and by +14 meV when stretched, so dE/d ln V is 0.61 eV and dE/dP is −7.1 meV per GPa.", "The least direct gap changes by −14 meV when squeezed and by +3 meV when stretched. Those make no single slope. The squeezed side alone gives a dE/d ln V of 0.71 eV and the stretched side 0.14, and neither counts as a result.", "The integral of the spin density's size, which is 0.27 μB per atom, changes by −0.13% when squeezed and by +0.14% when stretched, so d ln m/d ln V is 0.07. The net moment doesn't change.", "A slope of under 1 eV in the volume is within the method's error, so even its sign is unsure.", "The remaining notes are on the crystal's structure and ground state.", "The magnetic order is undecided, since the lowest states are too close to rank with confidence.", "The gap depends on the order: in r²SCAN+U and on the same k-points, another state, with opposed spins and no net moment, has a gap that is 0.29 eV wider."]}, "run_times": {"this_property": ["r²SCAN+U relaxation in a fixed cell, 9 runs (16 atoms, 245 k-points, spin-polarised): from 58 s (4 steps) to 2.5 min (6 steps) on 16 vCPUs (AMD EPYC), summing to 13 min.", "r²SCAN+U single point with band energies, 3 runs (16 atoms, 245 k-points, bands at 110 k-points, spin-polarised): 27 to 33 s each on 16 vCPUs (AMD EPYC), summing to 90 s.", "Together these used 3.9 vCPU-hours."]}}